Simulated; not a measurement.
{"formula": "Mn4Si7", "space_group": "P-4c2", "property": "a calculation that gave no result", "of": {"calculation": "a slab", "settings": {"faces": 3, "most_electrons": 3000, "hybrid_electrons": 1200, "states": true, "thickness": 12, "hybrid": true}, "face": "(1 0 4)", "cut": "2 of 2"}, "method": {"name": "a slab, for the crystal as relaxed in r²SCAN", "program": "dft"}, "notes": ["Those differ slightly, which adds to the error of any difference between the runs, and can by itself fail a check.", "The remaining notes are on the crystal's structure and ground state.", "A real form can lie above another if it is made at high pressure or temperature. DFT can also misrank two forms, as r²SCAN puts rutile above anatase, and hcp Co above bcc.", "In an intermetallic compound, boride, carbide or silicide of a transition metal, the gap in r²SCAN can be too wide as well as too narrow.", "r²SCAN can choose the wrong magnetic order, or give one to a crystal that really has none."], "structure": {"cell": {"a": 5.463, "c": 17.193}, "sites": [["Mn", "2a", 0, 0, 0.25], ["Mn", "2c", 0, 0, 0], ["Mn", "4h", 0.5, 0.5, 0.1303], ["Mn", "4i", 0, 0.5, 0.0651], ["Mn", "4i", 0, 0.5, 0.3086], ["Si", "4e", 0.3339, 0.3339, 0.25], ["Si", "8j", 0.1593, 0.3219, 0.6827], ["Si", "8j", 0.1561, 0.1977, 0.3868], ["Si", "8j", 0.2282, 0.3462, 0.9604]], "relaxed_in": "r²SCAN", "starting_structure": "a measured one from the Crystallography Open Database"}, "ground_state": {"method": "r²SCAN", "program": "dft", "energy_above_hull_meV_per_atom": 18, "magnetic_order": "ferrimagnetic"}, "notes_on_the_results": {"notes": ["The slab of (1 0 4) gave no values. A run needed more time or memory than it was given.", "The remaining notes are on the crystal's structure and ground state.", "The crystal lies 18 meV per atom above another structure of this formula, one from our own calculations in space group C2/m."]}, "run_times": {"this_calculation": ["The learned potential PET-OMat, first guess at the structure, which DFT may not use (44 atoms): 13 s on 4 vCPUs (AMD EPYC).", "The learned potential PET-OMat, screening and relaxations of candidate slabs, 4 runs: from 84 s (at most 96 atoms, 1 face) to 4.9 min (at most 200 atoms, 8 faces) on 16 vCPUs (AMD EPYC), summing to 12 min.", "r²SCAN single point, 20 runs (spin-polarised): from 39 s (44 atoms, 32 k-points) to 12 min (88 atoms, 100 k-points, cell with vacuum) on 16 vCPUs (AMD EPYC), summing to 92 min.", "r²SCAN single point, 7 runs (spin-polarised, cell with vacuum): from 7.7 min (264 atoms, 4 k-points) to 77 min (264 atoms, 20 k-points) on 32 vCPUs, summing to 2.8 h.", "r²SCAN relaxation in a fixed cell, with its SCF unconverged, 4 runs (176 atoms, 3 k-points, spin-polarised, cell with vacuum): from 1.8 h to 4.1 h on 16 vCPUs (AMD EPYC), summing to 12 h.", "r²SCAN relaxation in a fixed cell, out of memory, 2 runs (176 atoms, 3 k-points, spin-polarised, cell with vacuum): 5 s each on 32 vCPUs (AMD EPYC).", "r²SCAN relaxation in a fixed cell (44 atoms, 9 k-points, spin-polarised, cell with vacuum, 12 steps): 10 min on 16 vCPUs (AMD EPYC).", "r²SCAN relaxation in a fixed cell, 2 runs (spin-polarised, cell with vacuum): 3.4 h (176 atoms, 25 k-points, 6 steps) and 4.8 h (132 atoms, 21 k-points, 7 steps) on 32 vCPUs (AMD EPYC).", "r²SCAN relaxation in a fixed cell, 11 runs (spin-polarised, cell with vacuum): from 2.1 min (88 atoms, 25 k-points, 3 steps) to 9.7 min (132 atoms, 21 k-points, 7 steps) on 16 vCPUs (AMD EPYC), summing to 51 min.", "r²SCAN relaxation in a fixed cell, unfinished (88 atoms, 49 k-points, spin-polarised, cell with vacuum): 7.3 h on 16 vCPUs (AMD EPYC).", "HSE06 single point with band energies (44 atoms, 16 k-points, bands at 1 k-point, spin-polarised): 1.8 min on 32 vCPUs (AMD EPYC).", "HSE06 single point (44 atoms, 16 k-points, spin-polarised): 7.8 min on 16 vCPUs (AMD EPYC).", "r²SCAN single point with band energies (44 atoms, 16 k-points, bands at 1 k-point, spin-polarised): 66 s on 4 vCPUs (AMD EPYC).", "HSE06 single point, with its SCF unconverged, 5 runs (88 atoms, spin-polarised, cell with vacuum): from 12 min (9 k-points) to 67 min (8 k-points) on 32 vCPUs (AMD EPYC), summing to 2.2 h.", "HSE06 single point, unfinished, 3 runs (88 atoms, spin-polarised, cell with vacuum): from 5.0 h (9 k-points) to 5.0 h (8 k-points) on 32 vCPUs (AMD EPYC), summing to 15 h.", "r²SCAN single point, 2 runs (40 k-points, spin-polarised, cell with vacuum): 38 min (88 atoms) and 3.6 h (132 atoms) on 32 vCPUs.", "r²SCAN single point (88 atoms, 8 k-points, spin-polarised, cell with vacuum): 15 min on 16 vCPUs (AMD EPYC).", "Together these used 1397 vCPU-hours."]}}